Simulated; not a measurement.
{"fragment": "Al(CH2CHCH2)(C2H5)2", "formula": "AlC7H15", "face": "Ni₂Al₃(10-11)", "about": "Part of a network of reactions for the thermal atomic layer deposition of Ni2Al3 on itself. The slab was cut from the crystal at rev-vdW-DF2's lattice (a = 4.023, c = 4.895 Å), and is 8.5 Å thick, with its lowest 56% of atoms held and Al outermost. In rev-vdW-DF2 it had the lowest surface energy of 27 endings of 9 low-index faces that aren't polar, each in its smallest cell, at chemical potentials midway between those of the film's equilibria with its two neighbouring solids. In rev-vdW-DF2's tests of this slab with Cl, CO and an adatom, a finer k-mesh than the energies' moved an energy of adsorption by up to 0.01 eV (0.9%), a wider cell (where the site was the same) by 0.01 eV (0.9%), and more held layers by 0.04 eV (2.9%), where the percentages are of those energies' mean size.", "method": "Plane-wave PAW DFT. rev-vdW-DF2 made the structures and vibrations, from starts that learned potentials proposed, and r²SCAN+rVV10, optB88-vdW and RPBE are single points on those structures. optB88-vdW is close kin to rev-vdW-DF2, so their agreement shows little, and RPBE has no dispersion, so it binds large fragments too weakly. A star marks what is adsorbed. Each fragment is alone in its cell on a clean face, where a film that grows is crowded and rough. Energies are electronic, with no zero-point energy unless they say so. The slab is Al60Ni30, with its lowest 50 atoms held, in a cell of 1.21 nm² by 27.5 Å, with a dipole correction. Its k-mesh is 2×2 shifted for structures and 3×3 for energies, which are extrapolated from a Gaussian smearing of 0.2 eV. Each energy had a search for lower electronic states. rev-vdW-DF2's also tested for a magnet, and the other methods have spin only where it found one. Free molecules and solids were relaxed in rev-vdW-DF2 too, in cells and meshes of their own, and each method has one cutoff for them and the slab. Atoms count as bonded within 1.22 times the sum of their covalent radii plus 0.1 Å, and hollows of different stacking aren't told apart. Wavenumbers are with the slab held still, so by the reduced mass the stretch of a bond to one of its atoms is too low, by up to about half where that atom is much the lighter.", "search": "The learned potential PET-MAD relaxed 112 starts, which were made by docking it at random sites. It then tried 96 changes to the lowest. Another learned potential relaxed 144 more starts. DFT relaxed 5 of the proposed structures.", "known_errors": ["Against 9 binding energies of H, O and small molecules on Ru, Rh and Ir, derived from measurements, the mean absolute error was 0.33 eV (29% of the mean size) in rev-vdW-DF2, 0.49 (43%) in r²SCAN+rVV10, 0.33 (29%) in optB88-vdW and 0.29 (25%) in RPBE. In rev-vdW-DF2, all of them were too strong. RPBE's error is mostly that of NH₃ and two alkanes, which it binds too weakly or not at all. In rev-vdW-DF2, 7 differences between them of over 0.2 eV (0.61 on average) were 25% off, and 100% had the right sign. So rev-vdW-DF2 missed our pass mark (0.2 eV and 25%, with differences under 50% off and 85% right in sign). Trends between faces are barely tested. No measured case had a halogen, a precursor or a large ligand, or was on Mo or a compound.", "In all 26 whole reactions that were checked against tabulated enthalpies (of metal halides, carbonyls and RuO₄), all four methods put the way from the gaseous precursor to the film too far uphill, by a mean 1.6 to 1.9 eV a molecule (47% to 57% of the mean size). Their spread doesn't show this error, and how it's shared among the steps is unknown.", "A random 75 early fragments were searched again, about three times as hard and from another seed. In rev-vdW-DF2 that found a state over 0.1 eV lower (3% of a mean formation energy) in 6 of them, by at most 0.8 eV. The larger ones among them had had about 50 to 65 starts on PET-MAD, where later ones have 112."], "first_starts_that_became_something_else_on_PET-MAD": {"Al(CH2CHCH2)(C2H5)* + C2H5*": 5}, "adsorption_energy_eV": {"reaction": "Al(CH2CHCH2)(C2H5)2(g) → Al(CH2CHCH2)(C2H5)2*", "rev-vdW-DF2": -2.33, "r²SCAN+rVV10": -2.47, "optB88-vdW": -2.4, "RPBE": -0.99, "range": "1.48 eV, 72% of their mean size (0.14 eV without RPBE)", "signs": "agree"}, "formation_energy_eV": {"reaction": "Al(solid) + 7 CH4(g) → Al(CH2CHCH2)(C2H5)2* + 6.5 H2(g)", "rev-vdW-DF2": 3.83, "r²SCAN+rVV10": 4.32, "optB88-vdW": 3.54, "RPBE": 5.95, "range": "2.41 eV, 55% of their mean size (0.78 eV without RPBE)", "signs": "agree"}, "desorption": {"about": "Whole, by detailed balance with an ideal gas, assuming that every collision sticks with no barrier, on 15 sites a nm². It may react sooner. The adsorbate's atoms vibrate harmonically on a rigid slab, with imaginary modes and those under 50 cm⁻¹ raised to that, which understates the entropy of what is loosely bound.", "°C": [200, 300, 400], "rev-vdW-DF2_zero_point_change_on_adsorbing_eV": -0.04, "free_energy_of_adsorption_at_10_Pa_eV": {"rev-vdW-DF2": [-0.89, -0.58, -0.28], "r²SCAN+rVV10": [-1.03, -0.73, -0.42], "optB88-vdW": [-0.96, -0.65, -0.35], "RPBE": [0.45, 0.75, 1.05]}, "log10_rate_constant_per_s": {"rev-vdW-DF2": [-5.6, -1.3, 1.7], "r²SCAN+rVV10": [-7.1, -2.6, 0.6], "optB88-vdW": [-6.3, -1.9, 1.2], "RPBE": [8.6, 10.4, 11.7], "range": [15.7, 13.0, 11.1], "range_without_RPBE": [1.5, 1.3, 1.1]}}, "in_rev-vdW-DF2": {"bonded": "Al to 4 Al; C to 1 Al (×3)", "bonds_to_the_slab_Å": {"Al1–Al(s)": [2.67, 3.0, 3.02, 3.1], "C16–Al(s)": [2.05], "C19–Al(s)": [2.17], "C21–Al(s)": [2.04]}, "own_bonds_Å": {"Al1–C2": 2.01, "C2–C5": 1.53, "Al1–C9": 2.02, "C9–C12": 1.53, "Al1–C19": 2.32, "C16–C19": 1.55, "C19–C21": 1.55}, "bader_charge_e": -1.85, "bader_charges_e": {"Al1": 1.79, "C2": -0.64, "C5": 0.04, "C9": -0.64, "C12": 0.02, "C16": -0.62, "C19": -0.81, "C21": -0.63}, "work_function_eV": {"clean": 3.87, "with_it": 3.86}, "largest_move_of_a_slab_atom_Å": 0.34, "wavenumbers_cm-1": "41 58 73 77 96 100 117 130 151 155 200 212 219 252 269 290 373 388 447 494 506 541 576 577 614 621 796 877 903 926 937 955 981 995 1003 1015 1066 1150 1158 1162 1165 1187 1204 1216 1354 1355 1361 1377 1384 1395 1433 1437 1445 1449 2742 2873 2880 2886 2889 2897 2905 2923 2928 2944 2947 2953 2976 2976 2984", "poses_and_their_eV_above_it_on_the_structures_mesh": [["Al to 4 Al; C to 1 Al (×3)", 0.0], ["Al to 4 Al; C to 1 Al (×4)", 0.09], ["Al to 3 Al; C to 1 Al (×4)", 0.16], ["Al to 3 Al; C to 1 Al (×4)", 0.23], ["Al to 3 Al; C to 1 Al (×3)", 0.34]], "structure_Å": "Al1 0.00 0.00 2.22; C2 0.97 -1.34 3.37; H3 0.38 -1.30 4.31; H4 0.79 -2.34 2.95; C5 2.46 -1.19 3.72; H6 2.80 -1.98 4.40; H7 3.09 -1.24 2.82; H8 2.67 -0.22 4.22; C9 -1.69 0.59 3.14; H10 -1.30 1.06 4.07; H11 -2.26 1.39 2.63; C12 -2.63 -0.56 3.51; H13 -3.08 -1.02 2.61; H14 -3.47 -0.23 4.14; H15 -2.11 -1.36 4.05; C16 0.48 3.34 2.12; H17 1.01 4.06 2.78; H18 -0.54 3.23 2.55; C19 1.21 1.98 2.18; H20 0.98 1.54 3.18; C21 2.76 2.06 2.09; H22 3.09 2.92 2.70; H23 3.20 1.16 2.55; Al(s) -1.81 0.69 -0.07; Al(s) 1.49 -1.28 -0.07; Al(s) 0.86 1.39 0.11; Al(s) -1.12 -1.89 0.04; Al(s) 0.24 4.15 0.26; Al(s) 3.57 2.19 0.23"}, "run_times": ["a search for a fragment's poses with the learned potential PET-MAD (113 atoms): 1,174 s on 16 vCPUs (AMD EPYC).", "relaxations with a learned potential, and not DFT (113 atoms): 56 s on one shared H100.", "rev-vdW-DF2 relaxation of a slab, 6 runs (90 to 113 atoms): 31 to 612 s each on 16 vCPUs (AMD EPYC, Intel Xeon).", "rev-vdW-DF2 single point on a slab, with a search for lower electronic states, 4 runs (90 to 113 atoms): 22 to 587 s each on 16 vCPUs (AMD EPYC, Intel Xeon).", "r²SCAN+rVV10 single point on a slab, with a search for lower electronic states, 2 runs (90 to 113 atoms): 134 to 209 s each on 16 vCPUs (AMD EPYC, Intel Xeon).", "optB88-vdW single point on a slab, with a search for lower electronic states, 2 runs (90 to 113 atoms): 61 to 123 s each on 16 vCPUs (AMD EPYC, Intel Xeon).", "RPBE single point on a slab, with a search for lower electronic states, 2 runs (90 to 113 atoms): 150 to 205 s each on 16 vCPUs (Intel Xeon).", "rev-vdW-DF2 force constants of an adsorbate by finite differences in the DFT code, 4 runs (113 atoms): 582 to 1,761 s each on 16 vCPUs (AMD EPYC, Intel Xeon)."]}